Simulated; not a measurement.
{"material": "amorphous Ge₁₀S₇₄Te₁₁Se₅", "family": "selector and phase-change alloys", "design": {"base": "S", "second": "Se", "second_percent": 5, "third": "Te", "third_percent": 11, "fourth": "Ge", "fourth_percent": 10}, "nominal_atomic_percent": {"Ge": 10.0, "S": 74.0, "Se": 5.0, "Te": 11.0}, "method": "One cell of this glass, which learned potentials quenched from the melt and DFT then relaxed. One cell's values scatter about the glass's. The melts were cooled under a load, which was chosen to bring six trial glasses near their measured densities. So fast a quench leaves more disorder than a real glass has, and the composition may really crystallise or unmix. VASP then calculated the cells in r²SCAN+rVV10 at one k-point, without spin. A cell counts as relaxed if no force is over 0.15 eV/Å. A learned potential proposes how the ions follow a strain or a field, and directions in which it slides are pinned. That can leave one cell's modulus a fifth too high. The moduli are Voigt's averages, an upper bound. Neighbours are counted within 0.4 Å of the sum of their covalent radii but not across four-membered rings, and their means are over the atoms. The mean bond length averages each kind of bond's median. The formation energy is from the elements' crystals and molecules, whose runs had their own cutoff and k-meshes, with no correction. The electrons' responses are plain r²SCAN's. The spectrum is of independent electrons on a finer mesh, with the empty bands raised by HSE06's shift. Tauc's line is fitted where α is 100,000 to 400,000 per cm. The index is at 1550 nm, from that spectrum alone. The index leaves out the defects' absorption, below the Tauc gap or under 0.25 eV in r²SCAN. A nearly gapless cell's index can be a fifth from the others'.", "check_against_measurements": {"summary": "Against measurements on chalcogenide films and glasses, this method's mean error, and its root-mean-square error in a change, were: density 3% low and 4% (32 cases, and 1 with no value); Young's modulus 14% low and 20% (32 cases); index 7% high and 11% (18 cases); dielectric constant κ 4% high and 24% (8 cases, and 2 with no value); Tauc gap 22% low and 29% (27 cases). Over amorphous materials of all sorts, they were 1% high and 2% for 50 bond lengths, and 1% high and 13% for 53 coordination numbers. Between like materials the Tauc gap did no better than predicting no change. There were too few cases to judge dielectric constant κ. No formation energy or thermal conductivity was compared.", "properties": {"density": {"bar": "met", "least_change_taken_as_resolved": "10%"}, "Young's modulus": {"bar": "missed, with an error in a change of 20%, against a bar of 13% and 44% for predicting no change", "least_change_taken_as_resolved": "22%"}, "refractive index": {"bar": "missed, with an error in a change of 11%, against a bar of 3.5% and 22% for predicting no change", "least_change_taken_as_resolved": "13%"}, "mean bond length": {"bar": "missed, with an error in a change of 2.7% among films, against a bar of 2% and 22% for predicting no change", "least_change_taken_as_resolved": "4%"}, "mean coordination number": {"bar": "missed, with an error in a change of 13% (15% among films), against a bar of 10% and 69% for predicting no change", "least_change_taken_as_resolved": "17%"}}, "failed": {"Tauc gap, between like materials": "an error in a change of 29%, against a bar of 9% and 24% for predicting no change"}}, "atoms_in_the_cell": {"Ge": 10, "S": 74, "Se": 5, "Te": 11}, "density_g_per_cm3": 2.785, "youngs_modulus_gpa": 11.144, "mean_coordination": 2.2, "mean_bond_length_angstrom": 2.216, "formation_energy_ev_per_atom": -0.003, "static_dielectric_constant": 5.896, "refractive_index": 2.253, "tauc_gap_ev": 1.781, "bulk_modulus_gpa": 8.896, "shear_modulus_gpa": 4.315, "electronic_dielectric_constant": 4.995, "hse06_gap_between_levels_at_gamma_ev": 1.893, "failures": [], "structure_from_the_learned_potential": {"cubic_cell_side_angstrom": 14.068, "positions_angstrom": {"Ge": [[4.573, 11.065, 0.457], [8.155, 5.606, 7.564], [6.929, 10.844, 10.518], [3.678, 10.315, 9.539], [2.146, 13.243, 7.92], [6.148, 1.46, 4.686], [4.856, 8.536, 12.288], [9.864, 3.23, 7.199], [7.281, 12.31, 4.411], [1.098, 13.222, 4.782]], "S": [[5.263, 2.329, 2.83], [13.396, 11.884, 4.336], [0.478, 0.915, 6.064], [2.62, 7.197, 10.288], [7.131, 4.601, 0.473], [8.904, 0.36, 11.829], [9.901, 6.543, 3.997], [1.484, 5.585, 7.209], [10.174, 5.137, 8.405], [8.011, 1.115, 0.784], [11.568, 9.216, 3.134], [6.419, 5.374, 8.938], [5.293, 2.812, 6.298], [0.771, 6.986, 2.362], [13.489, 10.651, 5.934], [13.78, 5.03, 12.319], [12.265, 11.658, 0.529], [6.469, 7.05, 2.619], [2.174, 11.975, 9.711], [5.567, 13.449, 5.234], [7.983, 1.787, 12.892], [5.657, 5.759, 1.276], [0.484, 8.93, 5.372], [0.656, 0.952, 12.955], [6.284, 2.102, 9.752], [6.039, 5.975, 4.386], [11.59, 11.318, 8.612], [8.22, 4.054, 5.928], [1.549, 12.338, 1.411], [0.062, 4.681, 10.282], [2.766, 3.984, 13.036], [8.853, 12.415, 7.347], [12.762, 8.065, 7.896], [6.898, 8.842, 11.512], [10.936, 2.777, 2.872], [13.749, 2.708, 10.015], [10.847, 12.614, 7.152], [8.145, 7.679, 6.806], [1.549, 5.665, 12.943], [13.582, 8.288, 9.7], [4.604, 11.417, 2.662], [3.392, 10.07, 11.718], [3.506, 0.908, 8.304], [11.84, 2.971, 6.121], [0.014, 13.861, 7.739], [7.115, 3.869, 10.189], [2.61, 12.146, 6.055], [9.386, 1.526, 8.635], [6.563, 10.791, 2.918], [2.808, 12.41, 13.921], [7.69, 5.802, 12.9], [9.192, 10.519, 10.749], [9.707, 5.913, 12.816], [5.663, 10.876, 8.642], [3.429, 2.008, 6.502], [2.468, 5.86, 2.033], [2.438, 6.415, 5.62], [8.756, 13.757, 3.542], [10.508, 6.149, 2.112], [4.681, 8.822, 0.419], [10.611, 11.905, 10.302], [3.142, 8.309, 8.632], [1.304, 8.898, 1.973], [0.846, 3.321, 4.153], [11.155, 2.605, 13.565], [6.491, 12.0, 13.727], [8.407, 1.335, 4.726], [10.367, 11.817, 13.881], [11.222, 8.017, 4.722], [7.456, 1.122, 8.264], [4.306, 6.603, 11.278], [9.697, 10.005, 2.69], [11.747, 1.788, 4.444], [13.45, 10.884, 13.114]], "Se": [[1.308, 1.448, 10.952], [11.843, 8.111, 11.166], [1.939, 0.083, 2.775], [8.208, 10.806, 5.964], [5.919, 12.663, 11.708]], "Te": [[5.708, 0.561, 1.225], [1.684, 2.578, 0.537], [13.178, 5.815, 6.911], [11.368, 0.622, 12.315], [9.404, 9.62, 0.355], [12.415, 4.645, 2.27], [13.277, 8.45, 13.188], [10.62, 3.985, 11.624], [2.798, 4.449, 4.076], [2.326, 9.697, 4.071], [5.822, 7.612, 6.084]]}}, "structure_relaxed_by_dft": {"cubic_cell_side_angstrom": 14.293, "positions_angstrom": {"Ge": [[4.674, 11.582, 0.627], [8.237, 5.598, 7.911], [7.002, 11.261, 10.902], [3.999, 10.348, 9.575], [2.265, 12.994, 7.614], [6.337, 1.306, 5.046], [4.803, 8.997, 12.626], [10.117, 3.34, 7.558], [7.491, 12.379, 4.612], [0.957, 13.566, 4.573]], "S": [[5.459, 2.25, 3.228], [13.523, 12.118, 4.266], [0.421, 0.806, 6.164], [3.299, 7.161, 10.359], [6.774, 4.776, 0.107], [9.086, 0.322, 12.322], [10.016, 6.612, 4.408], [1.826, 5.915, 7.062], [10.318, 5.293, 8.713], [8.305, 1.284, 1.049], [11.516, 9.37, 3.385], [6.588, 5.289, 9.403], [5.393, 2.535, 6.719], [0.336, 6.891, 2.362], [13.826, 10.903, 5.844], [14.013, 5.261, 12.442], [12.613, 11.65, 0.553], [6.592, 7.062, 2.544], [2.06, 11.118, 8.784], [5.823, 13.484, 5.563], [8.272, 1.828, 13.351], [5.54, 6.104, 1.09], [0.595, 9.178, 5.204], [0.779, 1.033, 12.43], [6.643, 1.949, 10.075], [6.401, 5.773, 4.185], [11.68, 11.573, 8.924], [8.322, 3.939, 6.375], [1.469, 12.959, 1.101], [13.971, 5.07, 10.342], [2.806, 4.074, 13.033], [8.991, 12.5, 7.43], [13.287, 8.267, 7.841], [6.884, 9.257, 11.88], [10.883, 2.801, 3.206], [13.558, 3.103, 10.026], [10.981, 12.704, 7.294], [7.951, 7.596, 7.012], [1.615, 5.837, 12.804], [13.931, 8.505, 9.717], [4.705, 11.818, 2.849], [3.337, 10.358, 11.699], [3.671, 0.27, 8.396], [12.037, 3.192, 6.367], [0.145, 13.759, 7.696], [7.374, 3.747, 10.545], [2.676, 12.476, 5.489], [9.757, 1.543, 8.93], [6.578, 10.971, 3.079], [3.043, 12.981, 14.127], [7.756, 5.917, 12.987], [9.252, 10.862, 11.004], [9.77, 5.987, 13.41], [5.832, 11.488, 8.974], [3.535, 1.71, 6.853], [1.942, 5.749, 1.775], [2.581, 6.634, 5.326], [9.029, 13.856, 3.894], [10.475, 6.209, 2.508], [4.507, 9.343, 0.512], [10.635, 12.288, 10.509], [4.403, 8.194, 8.979], [0.71, 8.785, 1.732], [0.996, 3.402, 4.519], [11.501, 2.58, 13.855], [6.674, 12.344, 14.14], [8.598, 1.215, 5.057], [10.687, 11.929, 14.241], [11.193, 8.294, 5.022], [7.835, 1.087, 8.549], [4.529, 6.851, 11.994], [9.654, 10.234, 2.86], [11.87, 1.927, 4.751], [13.748, 11.042, 13.257]], "Se": [[1.125, 1.951, 10.515], [12.124, 8.327, 11.106], [1.616, 0.406, 2.578], [8.336, 10.797, 6.151], [6.039, 13.044, 12.141]], "Te": [[6.054, 0.584, 1.573], [1.444, 2.63, 14.276], [13.709, 5.994, 6.963], [11.606, 0.678, 12.491], [9.554, 9.855, 0.521], [12.292, 4.595, 2.352], [13.577, 8.608, 13.124], [10.874, 4.267, 12.154], [2.782, 4.572, 3.825], [2.087, 9.801, 3.498], [5.744, 7.083, 6.074]]}}, "run_times": ["melt and quench on a learned NEP in LAMMPS, and an anneal on PET-MAD-S 1.6, 6 runs (100 atoms): 1,057 to 2,474 s each on 4 vCPUs (AMD EPYC).", "r²SCAN+rVV10 relaxation in VASP, 6 runs (100 atoms): 642 to 2,337 s each on 16 vCPUs (AMD EPYC, Intel Xeon).", "r²SCAN response to a field in VASP, with no result, 2 runs: 109 to 123 s each on 16 vCPUs (AMD EPYC).", "r²SCAN+rVV10 elastic constants in VASP, 5 runs (100 atoms): 1,090 to 1,408 s each on 16 vCPUs (AMD EPYC, Intel Xeon).", "HSE06 levels in VASP, 4 runs (100 atoms): 169 to 1,323 s each on 16 vCPUs (AMD EPYC).", "r²SCAN optical spectrum in VASP, 4 runs (100 atoms): 604 to 780 s each on 16 vCPUs (AMD EPYC, Intel Xeon).", "r²SCAN response to a field in VASP, 2 runs (100 atoms): 1,781 to 3,397 s each on 16 vCPUs (AMD EPYC, Intel Xeon).", "r²SCAN+rVV10 force constants in VASP, 2 runs (100 atoms): 555 to 701 s each on 16 vCPUs (AMD EPYC, Intel Xeon).", "r²SCAN+rVV10 elastic constants in VASP, with no result: 179 s on 16 vCPUs (Intel Xeon)."]}